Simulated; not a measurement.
{"formula": "LaSi2P6", "space_group": "Cmc2_1", "property": "refractive index and optical absorption", "method": {"name": "r²SCAN by independent particles, moved to HSE06's gap, without excitons, local fields, phonons or spin–orbit coupling", "program": "dft", "known_error": "In our tests on 54 crystals with direct gaps over 1.2 eV, it missed the refractive index measured below the gap by 3% on average, while Abbe numbers were about a quarter too high, and absorption near the edge was often only half the measured."}, "notes": ["Local fields, which are strong in a molecule or a molecular ion, would lower the index most along its bonds, and can halve the birefringence. r²SCAN misplaces the f levels of La, so the transitions from or to them are unreliable.", "The onsets share the error of HSE06's gap. In our tests on 150 semiconductors to which it gave 1 to 4 eV, HSE06 missed the measured gap by 0.3 eV on average, and was up to about 1 eV too narrow in ionic ones.", "Coordinates of k are in the reciprocal axes of the conventional cell."], "caution": "Some of these results are doubtful; see the notes after them.", "values": {"refractive_index_at_long_wavelengths": 3.26, "electronic_permittivity": 10.6, "refractive_index_at_589_nm": 3.84, "refractive_index_at_589_nm_by_polarisation": {"along a": 3.75, "along b": 3.97, "along c": 3.78}, "birefringence_at_long_wavelengths": 0.154, "birefringence_at_589_nm": 0.227, "abbe_number": null, "onset_of_direct_absorption_at_1_per_μm_eV": 1.55, "onset_above_band_gap_eV": 0.1, "onset_of_direct_absorption_at_10_per_μm_eV": 2.44, "direct_absorption_at_589_nm_per_μm": 3.9, "efficiency_of_an_ideal_solar_cell_0.5_μm_thick_by_direct_absorption_percent": 26.1}, "structure": {"cell": {"a": 10.183, "b": 28.373, "c": 10.474}, "sites": [["La", "4a", 0, 0.0413, 0], ["La", "4a", 0, 0.234, 0.4611], ["La", "4a", 0, 0.31, 0.9804], ["La", "4a", 0, 0.4187, 0.575], ["Si", "8b", 0.1608, 0.0807, 0.3981], ["Si", "8b", 0.1707, 0.4336, 0.2164], ["Si", "8b", 0.1712, 0.1785, 0.1899], ["Si", "8b", 0.1772, 0.1649, 0.8569], ["P", "4a", 0, 0.0429, 0.2981], ["P", "4a", 0, 0.0774, 0.7182], ["P", "4a", 0, 0.1554, 0.7239], ["P", "4a", 0, 0.2267, 0.1732], ["P", "4a", 0, 0.3173, 0.6979], ["P", "4a", 0, 0.3455, 0.3666], ["P", "4a", 0, 0.4257, 0.9362], ["P", "4a", 0, 0.4683, 0.113], ["P", "8b", 0.1537, 0.0478, 0.5964], ["P", "8b", 0.1553, 0.3547, 0.223], ["P", "8b", 0.1604, 0.458, 0.8238], ["P", "8b", 0.1653, 0.2669, 0.6898], ["P", "8b", 0.1995, 0.4707, 0.4014], ["P", "8b", 0.2035, 0.156, 0.3953], ["P", "8b", 0.2053, 0.1233, 0.0386], ["P", "8b", 0.2063, 0.2415, 0.8851]], "relaxed_in": "r²SCAN", "starting_structure": "a calculated one from the Materials Project"}, "ground_state": {"method": "r²SCAN", "program": "dft", "energy_above_hull_meV_per_atom": 0, "magnetic_order": "none"}, "notes_on_the_results": {"notes": ["Every transition is moved up by 0.37 eV, which makes the least direct gap 1.47 eV, as in HSE06. That is also its band gap, to within 0.02 eV.", "The transition across r²SCAN's least direct gap, at a point near k = (0, 0.67, 0), is weak: its Kane energy 2|p|²/m is 0.17 eV, as a mean over polarisations (0.00 along a, 0.32 along b and 0.18 along c). The first transition at that point whose mean Kane energy is 1 eV or more lies 1.27 eV higher.", "Some polarisation reaches 1 per μm at 1.48 eV, and at 1.94 eV all of them do, a spread of 0.45 eV. By axis, it is first reached at 1.94 eV along a, 1.48 eV along b and 1.89 eV along c. In between, the strongest absorption falls back to 1.6 per μm, at 1.73 eV.", "Up to 8 eV, the mean ε₂, smoothed, has a peak of 17 at 5.2 eV.", "Light of 589 nm lies above the direct gap, so the index there is the real part of a complex one, which we haven't tested and which can change fast with the wavelength. The mean index rises by 0.3583 from 656 to 486 nm, for an Abbe number of 7.9, which doesn't count, since the crystal absorbs at or near those wavelengths.", "Sunlight (AM1.5G) offers 30.7 mA/cm² above the band gap of 1.45 eV, of which a film 500 nm thick on a mirror, with no reflection at its front, absorbs 24.7. With only the radiative loss of a perfect absorber with that gap, a film's efficiency would be 26.1%.", "The remaining notes are on the crystal's structure and ground state.", "At its size, the gap in r²SCAN is typically 20 to 40% too narrow, by our tests, and can be under half the real one."]}, "run_times": {"this_property": ["HSE06 single point with band energies (72 atoms, 6 k-points, bands at 6 k-points): 4.4 min on 32 vCPUs (AMD EPYC).", "r²SCAN single point with independent-particle optics, 2 runs (72 atoms, 15 k-points): 1.9 min (1 k-point for the optics, 196 empty bands) and 55 min (381 empty bands) on 16 vCPUs (AMD EPYC).", "Together these used 18 vCPU-hours."]}}